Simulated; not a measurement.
{"formula": "RbLa2Br7", "space_group": "Cmmm", "property": "electric field gradients and quadrupole couplings", "method": {"name": "r²SCAN+rVV10", "program": "dft", "known_error": "In our tests on 74 crystals, 83 quadrupole couplings of various elements lay typically 10% from the measured ones, and within 25% four times in five, though small ones can be far off."}, "notes": ["The gradients are for atoms at rest. Vzz is the tensor's principal value of largest size. A coupling is the size of eQVzz/h, for the isotope's tabulated quadrupole moment Q (Stone, IAEA, INDC(NDS)-0833, 2021). A site's number counts its element's sites in the structure's order.", "The remaining notes are on the crystal's structure and ground state.", "The gap of a halide in r²SCAN+rVV10 is typically 25 to 35% too narrow, by our tests."], "caution": "Some of these results are doubtful; see the notes after them.", "values": {"sites": {"Rb": {"Vzz_1e21_V_per_m2": -1.32, "asymmetry": 0.97, "isotope": "87Rb", "quadrupole_coupling_size_MHz": 4.25, "highest_NQR_line_MHz": 2.44}, "La": {"Vzz_1e21_V_per_m2": 4.21, "asymmetry": 0.75, "isotope": "139La", "quadrupole_coupling_size_MHz": 21.0, "highest_NQR_line_MHz": 4.22}, "Br1": {"Vzz_1e21_V_per_m2": -16.1, "asymmetry": 0.86, "Vzz_axis": "along a", "isotope": "79Br", "quadrupole_coupling_size_MHz": 120, "highest_NQR_line_MHz": 66.9}, "Br2": {"Vzz_1e21_V_per_m2": 10.7, "asymmetry": 0.23, "Vzz_axis": "along c (towards a neighbouring La)", "isotope": "79Br", "quadrupole_coupling_size_MHz": 80.2, "highest_NQR_line_MHz": 40.5}, "Br3": {"Vzz_1e21_V_per_m2": 4.45, "asymmetry": 0.18, "Vzz_axis": "at 48° to its shortest bond (to La)", "isotope": "79Br", "quadrupole_coupling_size_MHz": 33.2, "highest_NQR_line_MHz": 16.7}}}, "structure": {"cell": {"a": 9.3, "b": 14.735, "c": 5.805}, "sites": [["Rb", "2a", 0, 0, 0], ["La", "4j", 0, 0.3004, 0.5], ["Br", "2c", 0.5, 0, 0.5], ["Br", "4i", 0, 0.2763, 0], ["Br", "8q", 0.1887, 0.134, 0.5]], "relaxed_in": "r²SCAN+rVV10", "starting_structure": "a calculated one from the Alexandria database"}, "ground_state": {"method": "r²SCAN+rVV10", "program": "dft", "energy_above_hull_meV_per_atom": 97, "magnetic_order": "none"}, "notes_on_the_results": {"notes": ["By Löwdin's projections, Br1's p orbital along the axis of Vzz holds 1.89 electrons, and the two across it 1.77 each on average; Br2's p orbital along the axis of Vzz holds 1.70 electrons, and the two across it 1.87 each on average; Br3's p orbital along the axis of Vzz holds 1.76 electrons, and the two across it 1.85 each on average. These counts move charge from anions to cations, so they compare only between sites with like neighbours, and to about 0.03 electron. In our tests an imbalance of under 0.2 electron followed the gradient poorly.", "Where the asymmetry is near 1, Vzz's sign and axis say little."]}, "run_times": {"this_property": ["r²SCAN+rVV10 single point with electric field gradients (10 atoms, 96 k-points): 32 s on 4 vCPUs (Intel Xeon).", "r²SCAN+rVV10 single point (10 atoms, 96 k-points): 36 s on 4 vCPUs (Intel Xeon).", "Together these used 4.5 vCPU-minutes."]}}